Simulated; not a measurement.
{"formula": "Cd(BF4)I", "space_group": "C2/m", "property": "spin–orbit splittings at the band edges", "method": {"name": "r²SCAN with spin–orbit coupling", "program": "dft", "known_error": "In our tests on 11 semiconductors with no atom heavier than tellurium, r²SCAN's split-off energies were typically 5% under the measured ones (in Carrier and Wei, arXiv:cond-mat/0403409), while its gaps are usually too narrow, and its spin splittings have had only one test against measurement (Sakano et al., arXiv:1205.3005)."}, "notes": ["The bands, and so the gap, were made self-consistent with spin–orbit coupling, with no atom moved.", "The crystal has an inversion, which with time reversal keeps every level twofold, so no band's spins are split.", "Coordinates of k are in the reciprocal axes of the conventional cell.", "The remaining notes are on the crystal's structure and ground state.", "The gap of a halide in r²SCAN+rVV10 is typically 25 to 35% too narrow, by our tests."], "values": {"r²SCAN_gap_without_the_coupling_eV": 3.41, "r²SCAN_gap_with_the_coupling_eV": 3.36, "valence_top_at": "zone-boundary point k = (1, 0, 0)", "conduction_bottom_at": "Γ", "valence_spin_splitting_meV": 0, "valence_spin_splitting_coefficient_α_eV_Å": 0, "conduction_spin_splitting_meV": 0, "conduction_spin_splitting_coefficient_α_eV_Å": 0}, "structure": {"cell": {"a": 11.678, "b": 6.841, "c": 7.813, "beta": 123.88}, "sites": [["Cd", "4i", 0.1535, 0, 0.2158], ["B", "4i", 0.3893, 0, 0.6961], ["I", "4i", 0.0996, 0, 0.8238], ["F", "4i", 0.3659, 0, 0.4949], ["F", "4i", 0.4741, 0, 0.1566], ["F", "8j", 0.18, 0.3344, 0.2953]], "relaxed_in": "r²SCAN+rVV10", "starting_structure": "a calculated one from the Alexandria database"}, "ground_state": {"method": "r²SCAN+rVV10", "program": "dft", "energy_above_hull_meV_per_atom": 56, "magnetic_order": "none"}, "notes_on_the_results": {"notes": ["Without the coupling, neither edge is a threefold level that lies clear of the other bands, so no split-off energy is given."]}, "run_times": {"this_property": ["r²SCAN single point (14 atoms, 36 k-points): 9 s on 4 vCPUs (Intel Xeon).", "r²SCAN single point (14 atoms, 160 k-points): 7 s on 16 vCPUs (Intel Xeon).", "r²SCAN single point with band energies (14 atoms, 36 k-points, bands at 68 k-points): 8 s on 16 vCPUs (AMD EPYC).", "r²SCAN single point with band energies (14 atoms, 36 k-points, bands at 10 k-points): 9 s on 4 vCPUs (Intel Xeon).", "r²SCAN+SOC single point with band energies (14 atoms, 36 k-points, with a search for the band edges over many further k-points): 19 s on 16 vCPUs (Intel Xeon).", "Together these used 10 vCPU-minutes."]}}